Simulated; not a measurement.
{"formula": "ScFe2", "space_group": "P6_3/mmc", "property": "relaxed structure and formation energy", "method": {"name": "r²SCAN", "program": "dft", "known_error": "On magnetic metals in our tests, it missed measured formation enthalpies by 0.08 eV per atom and volumes by 2% on average. Its competing phases and elements may have used one too. Put on one zero, their energies agreed within 0.13 meV per atom in nine of ten, but about one magnetic run in fifty ended in another state."}, "notes": ["A learned potential took the relaxation's first steps, and DFT finished it. No distortion of lower symmetry was looked for, except any that an order of spins or orbitals brings, so the crystal may be unstable against one.", "The hull is built from a list of measured and predicted phases of these elements, in the same method. Most of those were relaxed by a learned potential and then loosely by DFT, which in a few left the potential's cell as it was.", "In our tests the cohesive energies of 22 transition metals missed by 0.4 eV per atom on average, and a compound carries its elements' errors in proportion.", "The states at the Fermi level are averaged over about 0.1 eV.", "A label such as Fe1 counts that element's sites, in the structure's order.", "The relaxed crystal is itself among the listed phases, one from the Materials Project.", "r²SCAN puts the magnetic metals Cr, Fe and Co too low in energy beside many of their compounds, so one that has been made can seem unstable, most of all where that element is among its competing phases. In our tests, the formation energies of CoSb, Co₂P, Zr₂Co, HfCo₂, FeGe, FeSi and Cr₃Si lay about 0.1 to 0.2 eV per atom above measured ones, but those of Pt's alloys with Cr or Fe (CrPt₃, FePt, FePt₃ and Fe₃Pt) lay about as far below.", "r²SCAN can give a metal moments that are too large, or that the real one lacks, and can choose the wrong order."], "values": {"formation_energy_eV_per_atom": -0.146, "energy_above_hull_meV_per_atom": 18, "cohesive_energy_eV_per_atom": 4.6, "band_gap_eV": 0.0, "states_at_fermi_level_per_eV_per_atom": 0.69, "unenhanced_sommerfeld_coefficient_mJ_per_K2_per_mol_of_atoms": 1.63, "density_g_per_cm3": 5.93, "volume_Å3_per_atom": 14.61, "magnetic_order": "ferrimagnetic", "kind_of_order_is_decided_in_this_method": true, "net_moment_μB_per_formula_unit": 3.43, "dimensions_of_bonding": 3, "is_polar": false, "nearest_neighbours_Å": {"Fe–Fe": 2.49, "Sc–Fe": 2.92}, "neighbours": {"Sc": "12 Fe (9 at 2.92 and 3 at 2.93 Å) and 4 Sc (1 at 3.04 and 3 at 3.06 Å)", "Fe1": "6 Fe at 2.49 Å and 6 Sc at 2.93 Å [icosahedron]", "Fe2": "6 Fe (4 at 2.49 and 2 at 2.50 Å) and 6 Sc at 2.92 Å [icosahedron]"}, "lowest_mixture_of_other_formulas": [{"formula": "Sc6Fe23", "space_group": "Fm-3m", "share_of_atoms": 0.841, "formation_energy_eV_per_atom": -0.105, "structure_is_by_analogy": true}, {"formula": "Sc", "share_of_atoms": 0.159}], "energy_above_that_mixture_meV_per_atom": -58}, "measured": ["The measured magnetic order is ferromagnetic, at 4.2 K, by magnetometry (Sankar and Wallace, AIP Conference Proceedings, 1976).", "The measured net moment is 2.9 μB per formula unit, at 4.2 K, by magnetometry (Sankar and Wallace, AIP Conference Proceedings, 1976).", "Another published value of the net moment is 2.32 μB per formula unit, at 4 K, from magnetisation isotherms, on a powder (El Bidaoui et al., Journal of Alloys and Compounds, 2024).", "The measured Curie temperature is 545 K, by magnetometry (Sankar and Wallace, AIP Conference Proceedings, 1976).", "The measured direction of the moments is along c, at room temperature, by x-ray diffraction, on a powder aligned in a magnetic field (El Bidaoui et al., Journal of Alloys and Compounds, 2024).", "A real order can be non-collinear, or repeat over a longer distance than any of the few arrangements that are calculated.", "A measured moment includes the orbital part, which a calculation without spin–orbit coupling leaves out.", "Measured: net moment 0.967 μB/atom (at 4.2 K, by magnetometry).", "Measured: net moment 0.773 μB/atom (at 4 K, from magnetisation isotherms, on a powder).", "Measured on ScFe2 (Fd-3m): volume 14.53 Å³/atom (diffraction)."], "structure": {"cell": {"a": 4.989, "c": 8.134}, "sites": [["Sc", "4f", "1/3", "2/3", 0.0631], ["Fe", "2a", 0, 0, 0], ["Fe", "6h", 0.8331, 0.6662, 0.25]], "relaxed_in": "r²SCAN", "before_relaxation": {"source": "a calculated one from the Materials Project", "space_group": "P6_3/mmc", "cell": {"a": 4.988, "c": 8.138}, "sites": [["Sc", "4f", "1/3", "2/3", 0.0633], ["Fe", "2a", 0, 0, 0], ["Fe", "6h", 0.8331, 0.6662, 0.25]]}}, "notes_on_the_results": {"notes": ["The formation energy is relative to hcp Sc (ferromagnetic in r²SCAN, unlike the real metal; the moments lower it by about 40 meV per atom) and ferromagnetic bcc Fe.", "The crystal lies 18 meV per atom above another structure of this formula, a measured one (COD 1523284) in space group Fd-3m. That structure has a formation energy of −0.164 eV per atom and 14.5 Å³ per atom, and is listed with 6 atoms in its primitive cell. On its own mesh of k-points, that structure's gap is zero in r²SCAN."]}, "run_times": {"relaxation_and_ground_state": ["r²SCAN single point, 3 runs (12 atoms, spin-polarised): from 24 s (75 k-points) to 62 s (320 k-points, light settings) on 4 vCPUs (AMD EPYC), summing to 1.9 min.", "r²SCAN relaxation, 3 runs (spin-polarised): from 18 s (12 atoms, 320 k-points, 6 steps) to 50 s (24 atoms, 128 k-points, 6 steps) on 16 vCPUs (AMD EPYC), summing to 1.9 min.", "r²SCAN single point, 3 runs (12 atoms, 320 k-points, light settings): from 14 s to 44 s (spin-polarised) on 4 vCPUs (AMD EPYC), summing to 74 s.", "r²SCAN single point, 9 runs (spin-polarised): from 12 s (12 atoms, 320 k-points, light settings) to 53 s (24 atoms, 250 k-points) on 16 vCPUs, summing to 4.1 min.", "r²SCAN single point with band energies (12 atoms, 600 k-points, bands at 125 k-points, spin-polarised): 27 s on 16 vCPUs (AMD EPYC).", "Together these used 1.9 vCPU-hours."]}}